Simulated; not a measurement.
{"formula": "Th2(CN2)N2", "space_group": "I4/mmm", "property": "spin–orbit splittings at the band edges", "method": {"name": "r²SCAN with spin–orbit coupling", "program": "dft", "known_error": "In our tests on 11 semiconductors with no atom heavier than tellurium, r²SCAN's split-off energies were typically 5% under the measured ones (in Carrier and Wei, arXiv:cond-mat/0403409), while its gaps are usually too narrow, and its spin splittings have had only one test against measurement (Sakano et al., arXiv:1205.3005)."}, "notes": ["The bands, and so the gap, were made self-consistent with spin–orbit coupling, with no atom moved.", "The crystal has an inversion, which with time reversal keeps every level twofold, so no band's spins are split.", "Coordinates of k are in the reciprocal axes of the conventional cell.", "The remaining notes are on the crystal's structure and ground state.", "The gap in r²SCAN is typically 20 to 30% too narrow, by our tests."], "structure": {"cell": {"a": 3.887, "c": 15.275}, "sites": [["Th", "4e", 0, 0, 0.3303], ["C", "2a", 0, 0, 0], ["N", "4d", 0, 0.5, 0.25], ["N", "4e", 0, 0, 0.081]], "relaxed_in": "r²SCAN", "starting_structure": "a calculated one from the Alexandria database"}, "values": {"r²SCAN_gap_without_the_coupling_eV": 1.58, "r²SCAN_gap_with_the_coupling_eV": 1.54, "valence_top_at": "near k = (0.29, 0.29, 1)", "conduction_bottom_at": "zone-boundary point k = (0, 0, 1)", "valence_spin_splitting_meV": 0, "valence_spin_splitting_coefficient_α_eV_Å": 0, "conduction_spin_splitting_meV": 0, "conduction_spin_splitting_coefficient_α_eV_Å": 0}, "ground_state": {"method": "r²SCAN", "program": "dft", "energy_above_hull_meV_per_atom": 150, "magnetic_order": "none"}, "notes_on_the_results": {"notes": ["Without the coupling, neither edge is a threefold level that lies clear of the other bands, so no split-off energy is given.", "The remaining notes are on the crystal's structure and ground state.", "The crystal lies 150 meV per atom above another structure of this formula, one from our own calculations in space group P-3m1."]}, "run_times": {"this_property": ["r²SCAN+SOC single point with band energies (7 atoms, 72 k-points, with a search for the band edges over many further k-points): 6 s on 16 vCPUs (Intel Xeon)."]}}